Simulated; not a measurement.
{"formula": "SrV6O11", "space_group": "Cmcm", "property": "Raman spectrum", "method": {"name": "harmonic modes at Γ, from force constants by displacements in r²SCAN+U", "program": "The DFT code, with our own scripts for the modes and their symmetries", "known_error": "In our tests on 8 metals, half of 23 measured Raman lines were met within 2.1%, but three were 13 to 15% off; none of those crystals had an imaginary mode at Γ."}, "notes": ["Only a few kinds of bond are examined in naming a mode's motion, so it may also stretch others.", "The lines' areas aren't calculated.", "Scattering by magnons is left out.", "A negative frequency is an imaginary one.", "The k-points can move a metal's low modes far: in our tests a denser mesh raised one by half in one metal, and made a large imaginary one real in another.", "Wavevectors q are in the reciprocal axes of the conventional cell. After ≡ comes the shortest equivalent one.", "The remaining notes are on the crystal's structure and ground state.", "r²SCAN+U can choose the wrong magnetic order, or give one to a crystal that really has none.", "With a U, an order of the d orbitals can distort a crystal far more than it really does."], "caution": "Some of these results are doubtful; see the notes after them.", "structure": {"cell": {"a": 5.739, "b": 10.213, "c": 13.028}, "sites": [["Sr", "4c", 0, 0.166, 0.25], ["V", "4a", 0, 0, 0], ["V", "4c", 0, 0.8314, 0.25], ["V", "8d", 0.25, 0.25, 0], ["V", "8f", 0, 0.4972, 0.6445], ["O", "4c", 0, 0.6601, 0.25], ["O", "8f", 0, 0.1683, 0.5914], ["O", "8f", 0, 0.3236, 0.0811], ["O", "8g", 0.2282, 0.4267, 0.25], ["O", "16h", 0.2401, 0.0884, 0.0817]], "relaxed_in": "r²SCAN+U (U = 1 eV on V)", "starting_structure": "a calculated one from the Materials Project"}, "values": {"lines_allowed_by_symmetry": 45, "strongest_line_cm-1": null, "strongest_line_percent_of_area": null, "strongest_line_efficiency_1e-9_per_cm_per_sr": null, "total_efficiency_1e-9_per_cm_per_sr": null, "lines": [{"frequency_cm-1": -644, "symmetry": "B1g", "kinetic_energy_and_motion": "O 100%; stretches V–O"}, {"frequency_cm-1": -613, "symmetry": "B2g", "kinetic_energy_and_motion": "O 100%; stretches V–O"}, {"frequency_cm-1": 87, "symmetry": "Ag", "kinetic_energy_and_motion": "Sr 93%"}, {"frequency_cm-1": 93, "symmetry": "B1g", "kinetic_energy_and_motion": "Sr 84%"}, {"frequency_cm-1": 113, "symmetry": "B3g", "kinetic_energy_and_motion": "Sr 96%"}, {"frequency_cm-1": 155, "symmetry": "B1g", "kinetic_energy_and_motion": "O 84%"}, {"frequency_cm-1": 165, "symmetry": "Ag", "kinetic_energy_and_motion": "V 54%, O 42%"}, {"frequency_cm-1": 182, "symmetry": "B1g", "kinetic_energy_and_motion": "O 72%, V 23%"}, {"frequency_cm-1": 185, "symmetry": "B3g", "kinetic_energy_and_motion": "V 86%"}, {"frequency_cm-1": 204, "symmetry": "B1g", "kinetic_energy_and_motion": "O 73%, V 20%"}, {"frequency_cm-1": 207, "symmetry": "B2g", "kinetic_energy_and_motion": "V 51%, O 49%"}, {"frequency_cm-1": 213, "symmetry": "B3g", "kinetic_energy_and_motion": "V 62%, O 38%"}, {"frequency_cm-1": 217, "symmetry": "B3g", "kinetic_energy_and_motion": "V 80%, O 20%"}, {"frequency_cm-1": 234, "symmetry": "Ag", "kinetic_energy_and_motion": "O 89%"}, {"frequency_cm-1": 281, "symmetry": "B1g", "kinetic_energy_and_motion": "O 71%, V 28%"}, {"frequency_cm-1": 305, "symmetry": "B2g", "kinetic_energy_and_motion": "O 62%, V 38%"}, {"frequency_cm-1": 315, "symmetry": "Ag", "kinetic_energy_and_motion": "V 81%, O 19%"}, {"frequency_cm-1": 321, "symmetry": "B3g", "kinetic_energy_and_motion": "O 58%, V 42%"}, {"frequency_cm-1": 333, "symmetry": "B1g", "kinetic_energy_and_motion": "V 63%, O 37%"}, {"frequency_cm-1": 343, "symmetry": "Ag", "kinetic_energy_and_motion": "V 68%, O 32%"}, {"frequency_cm-1": 363, "symmetry": "B2g", "kinetic_energy_and_motion": "O 97%"}, {"frequency_cm-1": 367, "symmetry": "B3g", "kinetic_energy_and_motion": "O 97%"}, {"frequency_cm-1": 382, "symmetry": "B3g", "kinetic_energy_and_motion": "O 87%; stretches V–O"}, {"frequency_cm-1": 384, "symmetry": "B1g", "kinetic_energy_and_motion": "O 90%"}, {"frequency_cm-1": 391, "symmetry": "Ag", "kinetic_energy_and_motion": "O 66%, V 33%"}, {"frequency_cm-1": 418, "symmetry": "B2g", "kinetic_energy_and_motion": "O 100%"}, {"frequency_cm-1": 423, "symmetry": "B3g", "kinetic_energy_and_motion": "O 100%"}, {"frequency_cm-1": 440, "symmetry": "Ag", "kinetic_energy_and_motion": "O 96%"}, {"frequency_cm-1": 442, "symmetry": "Ag", "kinetic_energy_and_motion": "O 94%"}, {"frequency_cm-1": 446, "symmetry": "B3g", "kinetic_energy_and_motion": "O 100%; stretches V–O"}, {"frequency_cm-1": 456, "symmetry": "B2g", "kinetic_energy_and_motion": "O 100%; stretches V–O"}, {"frequency_cm-1": 458, "symmetry": "B1g", "kinetic_energy_and_motion": "O 95%; stretches V–O"}, {"frequency_cm-1": 484, "symmetry": "B3g", "kinetic_energy_and_motion": "O 97%; stretches V–O"}, {"frequency_cm-1": 491, "symmetry": "B1g", "kinetic_energy_and_motion": "O 85%; stretches V–O"}, {"frequency_cm-1": 496, "symmetry": "Ag", "kinetic_energy_and_motion": "O 100%; stretches V–O"}, {"frequency_cm-1": 529, "symmetry": "B3g", "kinetic_energy_and_motion": "O 97%; stretches V–O"}, {"frequency_cm-1": 535, "symmetry": "Ag", "kinetic_energy_and_motion": "O 96%; stretches V–O"}, {"frequency_cm-1": 574, "symmetry": "B2g", "kinetic_energy_and_motion": "O 93%; stretches V–O"}, {"frequency_cm-1": 580, "symmetry": "B1g", "kinetic_energy_and_motion": "O 90%; stretches V–O"}, {"frequency_cm-1": 597, "symmetry": "Ag", "kinetic_energy_and_motion": "O 99%; stretches V–O"}, {"frequency_cm-1": 601, "symmetry": "B3g", "kinetic_energy_and_motion": "O 99%; stretches V–O"}, {"frequency_cm-1": 662, "symmetry": "Ag", "kinetic_energy_and_motion": "O 94%; stretches V–O"}, {"frequency_cm-1": 672, "symmetry": "B3g", "kinetic_energy_and_motion": "O 97%; stretches V–O"}, {"frequency_cm-1": 688, "symmetry": "Ag", "kinetic_energy_and_motion": "O 76%, V 24%; stretches V–O"}, {"frequency_cm-1": 711, "symmetry": "Ag", "kinetic_energy_and_motion": "O 95%; stretches V–O"}], "optical_modes_by_where_symmetry_allows_them": {"Raman": "14Ag + 11B1g + 7B2g + 13B3g", "infrared": "17B1u + 18B2u + 14B3u", "neither Raman nor infrared": "11Au"}}, "ground_state": {"method": "r²SCAN+U", "program": "dft", "energy_above_hull_meV_per_atom": 6, "magnetic_order": "ferrimagnetic", "kind_of_order_is_decided_in_this_method": false}, "notes_on_the_results": {"notes": ["In frozen waves, with the same functional and other k-points, the mode nearest to the one at 644i cm⁻¹ lies at 509i, so that frequency is doubtful.", "In frozen waves, with the same functional and other k-points, the mode nearest to the one at 613i cm⁻¹ lies at 509i, so that frequency is doubtful.", "In r²SCAN+U the crystal has no gap, so any laser would be in resonance.", "An imaginary frequency means that in r²SCAN+U the crystal would distort along that vibration. Moving the atoms along the vibration at 644i cm⁻¹ would lower the space group to P2_1/m.", "An imaginary mode, B2u at 312i cm⁻¹, isn't Raman-active, and so isn't among the lines.", "Its harmonic spectrum, by frozen waves, has a mode of 587i cm⁻¹ at the zone-boundary point q = (1, 0, 0) ≡ (0, 1, 0), so the crystal may distort at 0 K, and all of this is for the undistorted structure. r²SCAN can invent an imaginary mode in a magnetic metal: in our test it gave a stable ferromagnet (hcp Co) a large one, in two programs.", "The remaining notes are on the crystal's structure and ground state.", "The crystal's relaxation began in space group P6_3/mmc with 36 atoms in the primitive cell, and didn't keep that symmetry.", "Learned potentials relaxed some other structures of this formula and put them higher, and DFT didn't calculate them, so one may still be lower.", "The magnetic order is undecided, since the lowest states are too close to rank with confidence.", "The crystal comes out as a metal with its U, which suits insulators: a U favours moments, and an order of charges or orbitals that would open a gap can be missed."]}, "run_times": {"this_property": ["r²SCAN+U finite-difference Γ-point phonons with their ground state (36 atoms, 240 k-points, spin-polarised): 5.1 h on 16 vCPUs (AMD EPYC)."]}}